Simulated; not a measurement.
{"formula": "Fe4Pt5Zn", "space_group": "P4/mmm", "property": "Bader charges", "method": {"name": "r²SCAN, with Bader's analysis of the density", "program": "our DFT code", "known_error": "In our tests on over 100 crystals, our DFT code's and VASP's mean charges of an element differed by 0.01 e in the median, and by about 0.3 e at most, in perchlorates, where our DFT code's match a calculation with all the electrons."}, "notes": ["Sites are numbered by element in the order of the structure's list, and are given only where an element's atoms differ by 0.05 e or more.", "A Bader charge is not an oxidation state: in a salt it's usually smaller, and in an alloy it also counts how the atoms share the space.", "Our own script averages the atoms' charges, and gives any maximum of the density on a bond between two like atoms of a non-metal or metalloid to those atoms.", "Electrons between the atoms, as in an electride, count as an atom's unless the density has a maximum there.", "The values leave out spin–orbit coupling.", "The remaining notes are on the crystal's structure and ground state.", "r²SCAN puts the magnetic metals Cr, Fe and Co too low in energy beside many of their compounds, so one that has been made can seem unstable, most of all where that element is among its competing phases.", "r²SCAN can give a metal moments that are too large, or that the real one lacks, and can choose the wrong order."], "structure": {"cell": {"a": 2.756, "c": 18.362}, "sites": [["Fe", "2g", 0, 0, 0.1004], ["Fe", "2g", 0, 0, 0.301], ["Pt", "1c", 0.5, 0.5, 0], ["Pt", "2h", 0.5, 0.5, 0.2008], ["Pt", "2h", 0.5, 0.5, 0.4003], ["Zn", "1b", 0, 0, 0.5]], "relaxed_in": "r²SCAN", "starting_structure": "a calculated one from the Alexandria database"}, "values": {"mean_charges_e": {"Fe": 0.8, "Pt": -0.76, "Zn": 0.61}, "charges_of_unlike_sites_e": {"Pt1": -0.79, "Pt2": -0.79, "Pt3": -0.71}, "mean_basin_volumes_Å3": {"Fe": 10.0, "Pt": 17.8, "Zn": 10.2}}, "ground_state": {"method": "r²SCAN", "program": "our DFT code", "energy_above_hull_meV_per_atom": 4, "magnetic_order": "ferromagnetic"}, "run_times": {"this_property": ["Our DFT code, r²SCAN single point with Bader charges (10 atoms, 676 k-points, spin-polarised): 32 s on 16 vCPUs (AMD EPYC)."]}}